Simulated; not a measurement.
{"film": "amorphous Zn₂SiO₄", "guest": "Rh", "charge": "+1", "method": "Plane-wave PAW DFT in our DFT code, at Γ, in fixed periodic cells with one added atom of the guest. Many starts were proposed by a learned potential, and r²SCAN found every structure here, with a cutoff of 330 eV, coarse grids and a held total spin. Energies are single points at those structures, with a free spin and the program's search for lower electronic states, in r²SCAN, r²SCAN+rVV10 and PBEsol at 570 eV, and in HSE06 and DD-PBE0 at 510 eV. (The cutoffs are smooth, and the program's warnings quote their upper ends, 10% higher.) Another method may prefer another site, spin or path than r²SCAN's. DD-PBE0 is PBE0 with 1/ε∞ of exact exchange, here 0.32. A full shell with a wide gap was tested for a magnetic state only in r²SCAN. There is no spin–orbit coupling, and no thermal or zero-point term. A cell's highest filled and lowest empty Kohn–Sham levels are given where they lie at the guest, shifted for its images, which can put them outside the gap.", "cells": "The film is modelled by 5 periodic cells, with no surface, which were chosen from 8 for a low energy and a wide gap. They were quenched from the melt, with springs to keep hot anions from pairing: 5 by the learned potential NEP89, under 1 GPa, at a median of about 8 K/ps. The learned potential PET-MAD-S 1.6 then annealed each briefly and kept whichever of 320 or more local disturbances lowered it, and r²SCAN+rVV10 relaxed it to zero stress. This record uses 2 of them.", "check_against_measurements": "This film and charge haven't been checked. In the method's main check, which it missed, singly charged ions' barriers in SiO₂ and As₂Se₃ were about a quarter too low. Six looser comparisons were from 56% too low to 31% too high, and four disputed or doubtful measurements were missed by factors of 2 to 9.", "known_errors": "Cells' barriers scatter by a median 21% of their mean. A missed chain leaves a barrier too high, and a missed site too low. Searched twice as hard from another seed, 11 barriers under 2.8 eV moved by a mean of 7% (37% at worst). Higher ones are usually too high: 11 moved by a mean of 12% (39% at worst), mostly downwards. The RPA, at r²SCAN's structures, differed from 113 full shells' barriers by a mean of 4%, and VASP's r²SCAN from 14 barriers by 1%. In cells four times as large, 9 barriers at charge +1 moved by a mean of 1.4%, and 3 other saddles weren't found again. Real films have rarer and deeper traps, and other defects, than a few small cells do.", "film_alone": {"atoms_in_a_cell": {"O": 64, "Si": 16, "Zn": 32}, "density_g_per_cm3": 4.56, "r²SCAN_permittivity_at_Γ_as_a_median_of_three_cells": {"static": 9.92, "optical": 3.15}, "gap_at_Γ_eV": {"r²SCAN": 2.85, "r²SCAN+rVV10": 2.79, "PBEsol": 2.27, "HSE06": 4.15, "DD-PBE0": 5.62}}, "definitions": "A cell's barrier is the highest top on the lowest chain of hops found that takes the guest from its lowest site to a site at least 10 Å away, and counts from the lowest site. The search, in r²SCAN, pulled the guest from the low sites in many directions, ran elastic bands between some of them, converged the saddles that mattered, and relaxed to both sides of each. The other methods were run only at the first site and r²SCAN's one or two highest tops, so they can miss their own highest. It's that atom's own barrier, with no field and no other defect. The charge is the whole cell's, and the barrier has no correction for its images. The film's strain energy is that of its atoms as they stand, with the guest taken away, over the untouched film. Its lasting change compares the last site with the first, each emptied and relaxed. Two of the film's atoms count as bonded up to 0.33 Å over their covalent radii's sum, unless both are Si, Ge, B or P and they share two or more N, O or C neighbours. A bond is listed as broken or made only if their distance also changes by over 0.5 Å, and a metal's contacts with metals, Si or Ge aren't listed.", "this_charge's_mean_energy_over_the_stablest_at_mid-gap_eV": {"r²SCAN": 0.0, "HSE06": 0.31}, "mean_barrier_eV": {"r²SCAN": 2.88, "r²SCAN+rVV10": 2.88, "PBEsol": 2.87, "HSE06": 2.87, "DD-PBE0": 2.83}, "methods_spread_percent_of_r²SCAN's": 2, "methods_agree_on_the_cells'_order": true, "rates": {"about": "log₁₀ of the rate a second of such a move, from each method's mean barrier, with an assumed prefactor of 10¹³ a second, no field, and the film and the charge unchanged. An error of 0.2 eV is 1.5 powers of ten at 400 °C.", "100 °C": {"r²SCAN": -25.9, "r²SCAN+rVV10": -25.9, "PBEsol": -25.8, "HSE06": -25.8, "DD-PBE0": -25.2, "r²SCAN's_slowest_and_fastest_cells": [-28.7, -23.0]}, "400 °C": {"r²SCAN": -8.6, "r²SCAN+rVV10": -8.6, "PBEsol": -8.5, "HSE06": -8.5, "DD-PBE0": -8.2, "r²SCAN's_slowest_and_fastest_cells": [-10.1, -7.0]}}, "by_cell": {"cell 1": {"search": "15 paths that a learned potential proposed, 703 pulls (2 of them drawing together atoms of the film that had lost a bond) and 38 bands met 479 sites and 134 converged saddles, in 36,575 force calls, of which the last 4,481 gained little or nothing. It had gone on from a lower site that was found after it first ended.", "barrier_eV": {"r²SCAN": 2.67, "r²SCAN+rVV10": 2.68, "PBEsol": 2.74, "HSE06": 2.6, "DD-PBE0": 2.47}, "r²SCAN": {"lowest_site": {"film's_bonds_changed": {"broken": {"Zn–O": 4, "Si–O": 1}, "made": {"Zn–O": 7, "Si–O": 1}}, "neighbours_Å": "O 2.05, O 2.07, O 2.12, O 2.15, Zn 2.48, Zn 2.50", "guest's_Bader_charge_e": 0.63, "cell's_moment_μB": 0, "highest_filled_level": {"over_the_film's_valence_edge_eV": 0.64, "share_on_the_guest": 0.72}, "film's_strain_energy_eV": 2.27, "atoms_within_3.6_Å_of_the_guest_xyz": "O 1.86 -0.84 0.10; O 1.05 1.74 0.39; O -1.77 1.11 -0.36; O -0.78 -1.97 -0.37; Zn -0.95 -0.43 2.25; Zn -0.93 0.57 -2.25; Zn 2.66 0.93 -0.51; Si 1.93 -1.56 1.57; O 0.43 -2.18 1.92; Si -3.02 0.04 -0.57; Si -0.29 -3.08 0.71; O -2.51 -0.65 -1.99; O 0.50 -0.25 -3.22; O -3.21 -0.91 0.68; Si 1.13 3.35 0.17"}, "highest_top": {"distance_from_the_lowest_site_Å": 6.8, "film's_bonds_changed_since_then": {"broken": {"Zn–O": 19, "Si–O": 1}, "made": {"Zn–O": 14, "Si–O": 1}}, "neighbours_Å": "O 2.02, O 2.05, O 2.33, O 2.47, Zn 2.56, O 2.60", "guest's_Bader_charge_e": 0.53, "cell's_moment_μB": 0.0, "highest_filled_level": {"over_the_film's_valence_edge_eV": 1.4, "share_on_the_guest": 0.78}, "film's_strain_energy_eV": 1.56, "atoms_within_3.6_Å_of_the_guest_xyz": "O -1.88 0.52 -0.53; O -0.95 -1.12 1.43; O 2.09 -0.58 0.86; O -0.01 1.00 -2.26; Zn 2.36 0.28 -0.96; Si -1.24 1.70 -1.45; O 1.76 1.90 -0.07; Zn 0.78 -1.23 2.24; Zn -2.25 -1.60 -0.19; O 0.72 -2.92 -0.22; O -0.62 3.01 -0.66; Zn -1.06 -0.66 -2.91; O -1.30 -2.25 -1.82; Si -2.13 -0.47 2.39; O -1.96 1.11 2.62; Si 1.00 3.29 -0.44; Si 0.03 -3.16 -1.63"}, "hops": [{"top_eV": 1.95, "neighbours_at_the_top_Å": "O 1.97, O 2.01, O 2.33, Zn 2.58, O 2.65, Zn 2.68, Zn 3.15", "next_site_eV": 0.85, "neighbours_there_Å": "O 2.02, O 2.05, O 2.21, O 2.22, Zn 2.38", "guest_moves_Å": 2.3, "film's_largest_move_Å": 1.5, "lesser_sites_passed": 4}, {"top_eV": 2.38, "top_is": "the highest point of a pull or a band, as no saddle converged", "neighbours_at_the_top_Å": "O 1.97, O 2.00, O 2.25, Zn 2.42, Zn 2.69", "next_site_eV": 0.72, "neighbours_there_Å": "O 2.08, O 2.09, O 2.14, O 2.15, Zn 2.60", "guest_moves_Å": 3.5, "film's_largest_move_Å": 2.0, "lesser_sites_passed": 5}, {"top_eV": 2.63, "neighbours_at_the_top_Å": "O 2.08, O 2.11, O 2.12, O 2.40, Zn 2.72", "next_site_eV": 1.09, "neighbours_there_Å": "O 2.02, O 2.07, O 2.08, O 2.09, Zn 2.46, Zn 2.50", "guest_moves_Å": 2.8, "film's_largest_move_Å": 1.4, "lesser_sites_passed": 2}, {"top_eV": 2.67, "neighbours_at_the_top_Å": "O 2.02, O 2.05, O 2.33, O 2.47, Zn 2.56, O 2.60", "next_site_eV": 1.1, "neighbours_there_Å": "O 2.04, O 2.07, O 2.08, O 2.15, Zn 2.37, Zn 2.55", "guest_moves_Å": 2.2, "film's_largest_move_Å": 1.5, "lesser_sites_passed": 2}, {"top_eV": 2.13, "neighbours_at_the_top_Å": "O 1.99, O 2.04, O 2.37, Zn 2.63", "next_site_eV": 0.91, "neighbours_there_Å": "O 2.04, O 2.08, O 2.08, O 2.27, Zn 2.44", "guest_moves_Å": 2.2, "film's_largest_move_Å": 1.0, "lesser_sites_passed": 2}, {"top_eV": 2.26, "neighbours_at_the_top_Å": "O 2.05, O 2.08, O 2.19, Zn 2.49, O 2.58", "next_site_eV": 1.9, "neighbours_there_Å": "O 2.02, O 2.07, O 2.08, Zn 2.67", "guest_moves_Å": 1.6, "film's_largest_move_Å": 2.3, "lesser_sites_passed": 3}], "film's_bonds_changed_at_the_end": {"broken": {"Zn–O": 18, "Si–O": 1}, "made": {"Zn–O": 15, "Si–O": 1}}, "lasting_change_in_the_film_eV": -0.67}}, "cell 2": {"search": "25 paths that a learned potential proposed, 774 pulls (4 of them drawing together atoms of the film that had lost a bond) and 42 bands met 490 sites and 122 converged saddles, in 38,102 force calls, of which the last 7,407 gained little or nothing. It had gone on from a lower site that was found after it first ended.", "barrier_eV": {"r²SCAN": 3.09, "r²SCAN+rVV10": 3.08, "PBEsol": 3.01, "HSE06": 3.15, "DD-PBE0": 3.2}, "r²SCAN": {"lowest_site": {"film's_bonds_changed": {"broken": {"Zn–O": 17, "Si–O": 1}, "made": {"Zn–O": 15, "Si–O": 2}}, "neighbours_Å": "O 2.01, O 2.05, O 2.08, O 2.14, Zn 2.49, Zn 2.72", "guest's_Bader_charge_e": 0.59, "cell's_moment_μB": 0, "highest_filled_level": {"over_the_film's_valence_edge_eV": 1.41, "share_on_the_guest": 0.7}, "film's_strain_energy_eV": 2.72, "atoms_within_3.6_Å_of_the_guest_xyz": "O 1.86 -0.70 -0.28; O -1.86 0.85 -0.07; O 0.24 0.89 1.87; O 0.04 -0.78 -1.99; Zn -1.57 -1.59 -1.10; Zn -0.60 -2.30 1.33; Si 1.62 -1.47 -1.84; Zn 2.64 1.09 -0.06; Si -1.80 2.46 -0.22; O -0.70 2.79 -1.37; Si -0.63 0.42 3.17; Zn -3.03 0.04 1.21; O -0.69 -3.20 -0.52; Zn 0.88 2.81 1.62; O 2.00 2.93 -0.01; O -2.56 -1.91 1.60; O -0.31 -1.18 3.37; O -1.25 3.16 1.16"}, "highest_top": {"distance_from_the_lowest_site_Å": 3.1, "film's_bonds_changed_since_then": {"broken": {"Zn–O": 3}, "made": {"Zn–O": 3}}, "neighbours_Å": "O 2.00, O 2.05, O 2.14, O 2.27, Zn 2.38, Zn 2.49, Zn 2.52", "guest's_Bader_charge_e": 0.47, "cell's_moment_μB": 0, "highest_filled_level": {"over_the_film's_valence_edge_eV": 1.74, "share_on_the_guest": 0.74}, "film's_strain_energy_eV": 3.52, "atoms_within_3.6_Å_of_the_guest_xyz": "O -1.76 0.74 -0.61; O -0.79 -1.38 -1.29; O 0.70 1.46 1.40; O 2.02 -1.03 -0.05; Zn 0.47 -2.33 -0.05; Zn -0.70 2.32 -0.56; Zn 1.67 -0.24 1.86; Si -1.63 -0.15 -2.11; O -0.48 0.82 -2.86; O 0.49 -1.41 2.72; Si 3.00 -0.09 -0.99; O 1.06 2.52 -1.60; Si 1.04 1.32 -2.75; O 2.21 0.25 -2.39; Zn -1.23 -0.68 3.03; Si 0.38 2.11 2.84; O 3.33 1.24 -0.13"}, "hops": [{"top_eV": 1.6, "neighbours_at_the_top_Å": "O 1.95, O 2.00, O 2.52, Zn 2.59, Zn 2.64, Zn 2.66", "next_site_eV": 0.66, "neighbours_there_Å": "O 2.03, O 2.05, O 2.13, O 2.31, Zn 2.38, Zn 2.53", "guest_moves_Å": 2.0, "film's_largest_move_Å": 0.8}, {"top_eV": 3.09, "neighbours_at_the_top_Å": "O 2.00, O 2.05, O 2.14, O 2.27, Zn 2.38, Zn 2.49, Zn 2.52", "next_site_eV": 1.71, "neighbours_there_Å": "O 2.06, O 2.08, O 2.10, O 2.29", "guest_moves_Å": 5.5, "film's_largest_move_Å": 1.1, "lesser_sites_passed": 6}, {"top_eV": 2.19, "neighbours_at_the_top_Å": "O 2.00, O 2.03, O 2.54, O 2.65, Si 2.73", "next_site_eV": 1.58, "neighbours_there_Å": "O 2.04, O 2.06, O 2.08, Zn 2.46", "guest_moves_Å": 1.6, "film's_largest_move_Å": 0.6}, {"top_eV": 2.33, "neighbours_at_the_top_Å": "O 2.05, O 2.12, O 2.14, Zn 2.47, Zn 2.93", "next_site_eV": 1.25, "neighbours_there_Å": "O 2.07, O 2.17, O 2.17, O 2.19, Zn 2.74", "guest_moves_Å": 2.1, "film's_largest_move_Å": 1.7, "lesser_sites_passed": 1}, {"top_eV": 2.59, "neighbours_at_the_top_Å": "O 2.08, O 2.14, O 2.23, O 2.44, Zn 2.50", "next_site_eV": 1.83, "neighbours_there_Å": "O 1.99, O 2.08, O 2.18, O 2.22, Zn 2.31, Zn 2.49, O 2.58", "guest_moves_Å": 1.9, "film's_largest_move_Å": 2.6, "lesser_sites_passed": 3}, {"top_eV": 3.0, "neighbours_at_the_top_Å": "O 1.99, O 2.04, O 2.18, O 2.33, Zn 2.42, Zn 2.56, Zn 2.78", "next_site_eV": 2.4, "neighbours_there_Å": "O 2.04, O 2.08, O 2.09, O 2.15, Zn 2.40", "guest_moves_Å": 1.8, "film's_largest_move_Å": 0.9, "lesser_sites_passed": 2}], "film's_bonds_changed_at_the_end": {"broken": {"Zn–O": 11, "Si–O": 1}, "made": {"Zn–O": 7}}, "lasting_change_in_the_film_eV": -0.43}}}, "run_times": ["further relaxations at one charge, in r²SCAN at the searches' cutoff, in our DFT code, 2 runs (113 atoms): 102 to 105 s each on one H100.", "a stretch of the search for hops, in r²SCAN at the searches' cutoff, in our DFT code, 8 runs (113 atoms): 336 to 1,614 s each on one H100.", "searches for saddles and their ends with a learned potential, and not DFT, 8 runs (113 atoms): 344 to 650 s each on one shared H100.", "saddles from proposed paths, in r²SCAN at the searches' cutoff, in our DFT code, 4 runs (113 atoms): 245 to 407 s each on one H100.", "bands that could complete a lower chain, in r²SCAN at the searches' cutoff, in our DFT code, 3 runs (113 atoms): 40 to 114 s each on one H100.", "relaxations of the film with the guest taken out, in r²SCAN at the searches' cutoff, in our DFT code, 4 runs (112 atoms): 210 to 523 s each on 4 vCPUs (AMD EPYC 9755).", "single points in r²SCAN, with the search for lower states, in our DFT code, 10 runs (112 to 113 atoms): 53 to 2,164 s each on 8 vCPUs (AMD EPYC 9755).", "single points in r²SCAN, then r²SCAN+rVV10, then PBEsol, with the search for lower states, in our DFT code, 6 runs (113 atoms): 259 to 933 s each on 8 vCPUs (AMD EPYC 9755).", "single points in HSE06, then DD-PBE0, with the search for lower states, in our DFT code, 6 runs (113 atoms): 30 to 68 s each on one H100."]}